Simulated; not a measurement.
{"formula": "Al3CrO6", "space_group": "Pc", "property": "piezoelectric response", "method": {"name": "r²SCAN+U (U = 1 eV on Cr), from the Berry phases and stresses of strained cells, the Born charges and the vibrations at Γ, at 0 K, with those charges from Berry phases, and with the electronic permittivity in HSE06, in its magnetic order", "program": "dft", "known_error": "In our tests of r²SCAN on three crystals like wurtzite, d₃₃ was 2 to 20% from the measured one, and a soft crystal's coefficients, or those whose electrons' and atoms' parts largely cancel, can be much further off; none of those tests was on a magnet."}, "notes": ["Perturbation theory here doesn't take r²SCAN with spin, so the electronic permittivity, on which k² and g rest in part, is HSE06's. In our tests HSE06's electronic permittivity was 5% below the measured one in MnO, and 7 to 25% below PBEsol+U's in four oxides.", "The coefficients are the independent ones of one domain, in Voigt's notation, with x along a and y in the plane of a and b. e is for a held strain, and d for a free crystal. Both change sign in the inverted crystal.", "The remaining notes are on the crystal's structure and ground state.", "In our tests on oxides, the gap in r²SCAN with a U missed measured ones by 0.5 eV on average, and was about as often too wide as too narrow.", "r²SCAN+U can choose the wrong magnetic order, or give one to a crystal that really has none."], "structure": {"cell": {"a": 5.186, "b": 4.821, "c": 7.096, "beta": 95.73}, "sites": [["Al", "2a", 0, 0.0016, 0], ["Al", "2a", 0.09, 0.4976, 0.7058], ["Al", "2a", 0.4932, 0.4983, 0.5025], ["Cr", "2a", 0.595, 0.0019, 0.2031], ["O", "2a", 0.141, 0.3429, 0.9496], ["O", "2a", 0.2842, 0.1994, 0.5972], ["O", "2a", 0.442, 0.3623, 0.2573], ["O", "2a", 0.6478, 0.1643, 0.9551], ["O", "2a", 0.7945, 0.3099, 0.599], ["O", "2a", 0.9555, 0.154, 0.2581]], "relaxed_in": "r²SCAN+U (U = 1 eV on Cr)", "starting_structure": "a calculated one from the Materials Project"}, "values": {"largest_longitudinal_e_C_per_m2": 0.5, "largest_longitudinal_d_pC_per_N": 1.4, "largest_shear_d_pC_per_N": 2.3, "size_of_hydrostatic_d_pC_per_N": 1.2, "largest_longitudinal_g_mV_m_per_N": 15.8, "largest_thickness_coupling_k2_percent": 0.6, "largest_shear_thickness_coupling_k2_percent": 0.8, "largest_clamped_film_e31f_C_per_m2": 0.31, "largest_harvesting_figure_GPa": 1.0, "e_C_per_m2": {"e11": 0.38, "e12": 0.38, "e13": 0.02, "e15": 0.07, "e24": -0.05, "e26": 0.32, "e31": 0.04, "e32": -0.1, "e33": -0.37, "e35": 0.04}, "d_pC_per_N": {"d11": 0.8, "d12": 0.8, "d13": -0.6, "d15": 0.4, "d24": -0.3, "d26": 2.3, "d31": 0.4, "d32": 0.0, "d33": -1.1, "d35": 0.3}, "elastic_constants_GPa": {"C11": 453, "C12": 132, "C13": 154, "C22": 469, "C23": 170, "C33": 422, "C44": 162, "C55": 164, "C66": 138, "C15": 5.9, "C25": 6.4, "C35": 8.7, "C46": -2.3}}, "ground_state": {"method": "r²SCAN+U", "program": "dft", "energy_above_hull_meV_per_atom": 17, "magnetic_order": "antiferromagnetic"}, "notes_on_the_results": {"notes": ["The longitudinal e is largest in size along (x, y, z) = (−0.71, −0.71, 0.01), at −0.50 C/m². Of that, 0.00 comes from the electrons with the atoms held, and −0.50 from the atoms' shifts.", "A plate's most nearly longitudinal thickness vibration has a coupling k² of up to 0.6%, with the plate's normal along (x, y, z) = (0.71, 0.71, 0.00). Along it, the static permittivity with the cell held is 10.0, and the stiffness against stretching is 435 GPa. A shear thickness vibration's k² is up to 0.8%, with the normal along b. Its motion is along (x, y, z) = (0.99, 0.00, 0.11), with an e of 0.31 C/m² in size and a stiffness at zero field of 138 GPa. The static permittivity along that normal is 9.5.", "In a film that its substrate holds in the plane, the transverse coefficient e₃₁,f, which is the charge on its faces for a stretch in the plane, is up to 0.31 C/m² in size, with the film's normal along (x, y, z) = (−0.91, 0.00, 0.42). With that normal, e₃₁,f is −0.31 C/m² for a stretch along (x, y, z) = (0.00, 1.00, 0.00), against −0.14 for one across that. Of the −0.31, −0.09 comes from the electrons with the atoms held, and −0.22 from the atoms' shifts, to which the vibration at 394 cm⁻¹ (50% Al, 37% O and 13% Cr, by kinetic energy) gives −0.37. The harvesting figure e₃₁,f²/ε is up to 1.0 GPa, with the normal along (x, y, z) = (−0.92, 0.00, 0.40), where the film's relative permittivity is 11.1.", "In size, the largest longitudinal d is 1.4 pC/N, along (x, y, z) = (0.68, 0.73, 0.05). The largest voltage coefficient g of a plate with electrodes on its faces, which is d over the free crystal's permittivity, both along its normal, is 15.8 mV m/N, along (x, y, z) = (0.66, 0.75, 0.07). The largest shear coefficient of any cut is 2.3 pC/N in size, with the field along b, and the shear in a plane that contains the field. The hydrostatic coefficient, which is the polarisation that an equal pressure on all sides gives, is 1.2 pC/N in size.", "For comparison, the crystal was relaxed again and calculated wholly in PBEsol, with a U of 2.8 eV on Cr. Its volume there is 0.4% larger. Its gap on the k-mesh is then 3.28 eV. That gives a largest longitudinal e of 0.46 C/m² and d of 1.4 pC/N. That relaxation, and any run in PBEsol with phonons or Berry phases, count in this record's times, but not in its values."]}, "run_times": {"this_property": ["r²SCAN+U finite-difference Γ-point phonons with their ground state (40 atoms, 32 k-points, spin-polarised): 13 min on 16 vCPUs (AMD EPYC).", "r²SCAN+U single point with Berry-phase polarisation, 70 runs (40 atoms, 4×4×4 k-mesh, spin-polarised): 17 to 69 s each on 16 vCPUs, summing to 57 min.", "HSE06 single point (40 atoms, 8 k-points, spin-polarised): 36 s on 16 vCPUs (AMD EPYC).", "HSE06 DFPT permittivity and Born charges with their ground state (40 atoms, 8 k-points, further k-points of its own for the field's response, spin-polarised): 6.3 min on 16 vCPUs (AMD EPYC).", "PBEsol+U single point, 2 runs (40 atoms, spin-polarised): 11 s (32 k-points) and 23 s (120 k-points) on 16 vCPUs (AMD EPYC).", "PBEsol+U relaxation (40 atoms, 32 k-points, spin-polarised, 5 steps): 20 s on 16 vCPUs (AMD EPYC).", "PBEsol+U single point with band energies, 2 runs (40 atoms, 120 k-points, spin-polarised): 32 s (bands at 14 k-points) and 52 s (bands at 62 k-points) on 16 vCPUs (AMD EPYC).", "PBEsol+U DFPT Γ-point phonons, permittivity and Born charges with their ground state (40 atoms, 32 k-points, further k-points of its own for the field's response, spin-polarised): 2.8 min on 16 vCPUs (AMD EPYC).", "PBEsol+U single point with Berry-phase polarisation, 9 runs (40 atoms, 4×4×4 k-mesh, spin-polarised): 14 to 23 s each on 16 vCPUs (AMD EPYC), summing to 2.6 min.", "Together these used 23 vCPU-hours."]}}